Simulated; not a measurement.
{"formula": "Bi2S3", "space_group": "Pnma", "property": "a first look at the phonon spectrum and its stability", "method": {"name": "harmonic phonons in a learned potential, starting from the crystal as relaxed in r²SCAN+rVV10", "program": "the learned potential PET-MAD", "settings": {"potential": "PET-MAD"}, "run_in": "PET-MAD", "by_quantity": ["standard entropy: PET-MAD, harmonic, on a structure that the potential relaxed and DFT didn't, at 298 K", "heat capacity: PET-MAD, harmonic, at constant volume, on a structure that the potential relaxed and DFT didn't, at 298 K", "highest phonon at Γ without LO–TO splitting: PET-MAD, harmonic, on a structure that the potential relaxed and DFT didn't"], "in_general": "The potential, and not DFT, relaxes the crystal. Force constants come from moving each atom in a supercell. A potential has no electric fields or spins, so the LO–TO splitting is missing. In PET-MAD, 14 of 217 non-magnetic crystals known at room temperature have imaginary modes, and nine in ten of the stable ones' entropies lie within 8% of measured ones (CRC Handbook; Robie and Hemingway, 1995). The potential gives the forces, and no DFT is run. Our own scripts relax the crystal, and find the force constants and frequencies at the calculated wavevectors. phonopy interpolates, and the scripts sum over its modes.", "caveats": ["The potential has no electric fields, so a polar insulator's LO–TO splitting is missing, and the top of its spectrum may be too low. PET-MAD learned no dispersion forces, so the low modes that move whole layers, chains or molecules are unsure."]}, "notes": ["Harmonic phonons in the learned potential PET-MAD, which learned r²SCAN, from moving each atom in a supercell at least 8 Å across. The potential itself relaxed the crystal, to 26.05 Å³ per atom, and every value here is for that structure, which DFT didn't relax. The potential has no electric fields, so a polar insulator's LO–TO splitting is missing, and the top of its spectrum may be too low. PET-MAD learned no dispersion forces, so the low modes that move whole layers, chains or molecules are unsure.", "Dispersion: every mode's frequency in cm⁻¹ along three lines from Γ, in the reciprocal axes of the conventional cell, up to the wave that doubles the primitive cell. A point with * is interpolated. On a superlattice under 10 Å across, a low mode with * can be off by half or more, as one was in HfVGe."], "caution": "Some of these results are doubtful; see the notes after them.", "structure": {"cell": {"a": 11.361, "b": 3.987, "c": 11.076}, "sites": [["Bi", "4c", 0.0132, 0.25, 0.1742], ["Bi", "4c", 0.3393, 0.25, 0.9672], ["S", "4c", 0.0491, 0.25, 0.6286], ["S", "4c", 0.2141, 0.25, 0.3067], ["S", "4c", 0.3784, 0.25, 0.5573]], "relaxed_in": "r²SCAN+rVV10", "starting_structure": "a measured one from the Crystallography Open Database"}, "values": {"has_no_imaginary_phonon_by_a_learned_potential": true, "lowest_optical_phonon_at_Γ_(negative_if_imaginary)_by_a_learned_potential_in_cm⁻¹": 14, "highest_phonon_at_Γ_without_the_LO_shift_by_a_learned_potential_in_cm⁻¹": 298, "lowest_phonon_among_the_waves_that_double_the_cell_(negative_if_imaginary)_by_a_learned_potential_in_cm⁻¹": 10, "most_imaginary_phonon_(negative_or_0_if_there_is_none)_by_a_learned_potential_in_cm⁻¹": 0, "top_of_the_phonon_spectrum_by_a_learned_potential_in_cm⁻¹": 299, "mean_phonon_frequency_by_a_learned_potential_in_cm⁻¹": 152, "ratio_of_the_lowest_phonon_gap's_upper_edge_to_its_lower_(1_if_there_is_no_gap)_by_a_learned_potential": 1, "zero-point_energy_by_a_learned_potential_in_meV_per_atom": 28.2, "vibrational_entropy_at_298_K_by_a_learned_potential_in_J/(K·mol_of_atoms)": 39.1, "harmonic_heat_capacity_at_298_K_by_a_learned_potential_in_J/(K·mol_of_atoms)": 23.6}, "notes_on_the_results": {"notes": ["Stability: no mode is imaginary at the wavevectors that were calculated. Between them the interpolation dips to 13i cm⁻¹ in a few modes, which is probably its own error.", "At Γ the optical modes are at 14, 26, 34, 34, 36, 39, 40, 44, 44, 48, 48, 49, 54, 58, 71, 73, 75, 77, 84, 95, 100, 103, 115, 117, 127, 166, 173, 173, 173, 184, 184, 185 (×2), 196, 198, 200, 204, 214, 215, 221, 221, 224, 224, 224, 237, 238, 240, 241, 257, 263, 267, 268, 270, 273, 274, 285 and 298 cm⁻¹. The whole spectrum's top is 299 cm⁻¹.", "On the zone's boundary, where a wave doubles the cell, the lowest mode at each point is 10 cm⁻¹ at q = (1/2, 0, 0), 24 cm⁻¹ at q = (0, 0, 1/2), 24 cm⁻¹ at q = (1/2, 0, 1/2), 36 cm⁻¹ at q = (0, 1/2, 0), 39 cm⁻¹ at q = (1/2, 1/2, 0), 41 cm⁻¹ at q = (0, 1/2, 1/2) and 43 cm⁻¹ at q = (1/2, 1/2, 1/2). The softest has 83% of its kinetic energy on Bi and 17% on S, and moves the atoms mostly along b. Bi moves furthest. Here q is in the reciprocal axes of the conventional cell.", "The spectrum has no gap wider than 6 cm⁻¹.", "The mean frequency is 152 cm⁻¹. By element it is 71 for Bi and 206 for S. At 298 K the root-mean-square displacement along one axis, averaged over all directions, is 0.193 Å for Bi and 0.157 Å for S. No displacement here counts as a value, and each may be far off, since they rest on the longest waves, which the interpolation makes too soft.", "The zero-point energy is 28.2 meV per atom, and the vibrational free energy, with it, is −39 meV per atom at 298 K, −191 at 600 K and −451 at 1000 K. At 298 K the entropy is 39.1 and the heat capacity at constant volume 23.6 J/(K·mol of atoms), which is 94% of 3R. These leave out anharmonicity, thermal expansion and any part of the electrons or spins.", "Along (ζ, 0, 0), ζ = 0: 0 (×3), 14, 26, 34, 34, 36, 39, 40, 44, 44, 48, 48, 49, 54, 58, 71, 73, 75, 77, 84, 95, 100, 103, 115, 117, 127, 166, 173, 173, 173, 184, 184, 185 (×2), 196, 198, 200, 204, 214, 215, 221, 221, 224, 224, 224, 237, 238, 240, 241, 257, 263, 267, 268, 270, 273, 274, 285, 298; ζ = 1/4*: 5, 11, 11, 13, 25, 34, 34, 36, 38, 38, 44, 44, 48, 48, 49, 50, 62, 71, 71, 77, 78, 83, 95, 99, 105, 113, 118, 126, 167, 172, 173, 173, 183, 184, 187, 193, 196, 199, 199, 204, 214, 215, 221, 221, 224, 224, 230, 237, 239, 241, 242, 258, 260, 261, 271, 272, 277 (×2), 287, 299; ζ = 1/2: 10 (×2), 20 (×2), 28 (×2), 35 (×2), 37 (×2), 44 (×2), 48 (×2), 49 (×2), 67 (×2), 74 (×2), 81 (×2), 97 (×2), 109 (×2), 122 (×2), 169 (×2), 173 (×2), 183 (×2), 193 (×2), 197 (×2), 202 (×2), 215 (×2), 222 (×2), 224 (×2), 238 (×2), 240 (×2), 251 (×2), 260 (×2), 273 (×2), 279 (×2), 295 (×2).", "Along (0, ζ, 0), ζ = 0: as above; ζ = 1/4*: 14, 18, 24, 31, 32, 41, 49, 49, 52, 59, 60, 63, 64, 64, 66, 70, 71, 75, 79, 84, 88, 91, 94, 95, 133, 139, 159, 160, 167, 171, 172, 174, 189, 191, 192, 194, 198, 202, 203, 208, 213, 216, 216, 219, 223, 225, 226, 226, 231, 233, 234, 237, 243, 252, 260, 266, 268, 269, 273, 280; ζ = 1/2: 36 (×2), 42 (×2), 47 (×2), 49 (×2), 53 (×2), 56 (×2), 59 (×2), 60 (×2), 82 (×2), 87 (×2), 101 (×2), 104 (×2), 129 (×2), 131 (×2), 158 (×2), 171 (×2), 182 (×2), 188 (×2), 207 (×2), 213 (×2), 214 (×2), 219 (×2), 225 (×2), 227 (×2), 234 (×2), 236 (×2), 256 (×2), 266 (×2), 272 (×2), 274 (×2).", "Along (0, 0, ζ), ζ = 0: as above; ζ = 1/4*: 10i, 15, 15, 20, 21, 34, 35 (×2), 40, 41, 41, 41, 49, 50, 50, 53, 59, 60, 69, 78, 85, 88, 97, 104, 106, 115, 135, 150, 165, 169, 173, 175, 185, 186, 193, 193, 194, 202, 206, 208, 214, 214, 216, 222, 223, 223, 229, 234, 241, 242, 244, 258, 263, 265, 267, 269, 278, 286, 295, 298; ζ = 1/2: 24 (×2), 25 (×2), 34 (×2), 35 (×2), 38 (×2), 38 (×2), 47 (×2), 51 (×2), 57 (×2), 74 (×2), 86 (×2), 105 (×2), 112 (×2), 151 (×2), 164 (×2), 175 (×2), 188 (×2), 191 (×2), 200 (×2), 210 (×2), 216 (×2), 222 (×2), 226 (×2), 231 (×2), 245 (×2), 259 (×2), 266 (×2), 278 (×2), 284 (×2), 292 (×2)."], "on_the_method": {"caveats": ["Stability: no mode is imaginary at the wavevectors that were calculated. Between them the interpolation dips to 13i cm⁻¹ in a few modes, which is probably its own error."]}}, "run_times": {"this_calculation": ["The learned potential PET-MAD, relaxation, and finite-displacement phonons in a supercell (160 atoms, 120 displacements): 64 s on 4 vCPUs (AMD EPYC).", "phonopy, phonon spectrum and thermal properties from given force constants (20 atoms): 2 s on 4 vCPUs (AMD EPYC).", "phonopy, phonon dispersion from given force constants (20 atoms): 2 s on 4 vCPUs (AMD EPYC).", "Together these used 4.5 vCPU-minutes."]}}